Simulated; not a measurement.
{"formula": "NbIr", "space_group": "P4/mmm", "property": "the bulk modulus, at the volume where the RPA's energy is least", "method": {"name": "the RPA on the bulk modulus, starting from the crystal as relaxed in r²SCAN", "program": "VASP 6.6.1; our DFT code", "by_quantity": ["bulk modulus: RPA"], "in_general": "Exact exchange plus correlation in the random-phase approximation (RPA), on r²SCAN's orbitals, at five volumes, without vibrations. The ground state's own method gives the curve's shape. Against measurements listed by Goldzak et al. (2022) and Levämäki et al. (2014), it missed on average by 2% for seven simple insulators, 4% for ten nonmagnetic transition metals and 7% for five soft metals. r²SCAN missed by 3, 8 and 6%. VASP gives the exchange and correlation energies, or our DFT code for a soft metal, and in a check the other repeats them. Our own scripts choose the cells, combine and extrapolate the runs, and fit the curve.", "caveats": ["The error is judged from the energies' scatter and their changes with the settings, and from the error of the volume, on which a modulus depends steeply. It leaves out the RPA's own error."]}, "notes": ["The error is judged from the energies' scatter and their changes with the settings, and from the error of the volume, on which a modulus depends steeply. It leaves out the RPA's own error. The calculations went as far as 196 k-points."], "structure": {"cell": {"a": 2.861, "c": 3.869}, "sites": [["Nb", "1a", 0, 0, 0], ["Ir", "1d", 0.5, 0.5, 0.5]], "relaxed_in": "r²SCAN", "starting_structure": "a measured one from the Crystallography Open Database"}, "values": {"bulk_modulus_by_the_RPA_in_GPa": 277}, "notes_on_the_results": {"notes": ["VASP calculated the energy by the RPA, with exact exchange, on r²SCAN's orbitals, at 12.97, 14.33, 15.84, 17.50 and 19.35 Å³ per atom. The cell's shape changes as it does under a slight pressure in r²SCAN.", "Bulk modulus by the RPA: 277 ± 14 GPa, at zero pressure and without vibrations. That is at 15.82 Å³ per atom, where its energy is least.", "From the same cells r²SCAN gives 273 GPa, at its own 15.84 Å³ per atom. The two methods' own moduli differ by no more than the error, so this doesn't settle which is the larger.", "At those volumes the RPA's energy lies 633, 149, 0, 125 and 473 meV per atom above the lowest of them, and r²SCAN's figures are 632, 146, 0, 125 and 460.", "r²SCAN's curve is scaled and tilted to fit the RPA's energies, which scatter about it by 4.3 meV per atom. The symmetry is kept, so nothing here tests whether the crystal is stable."], "on_the_method": {"uncertainty_of_the_calculation": {"bulk modulus": "14 GPa"}}}, "run_times": {"this_calculation": ["Our DFT code, r²SCAN relaxation in a fixed cell, 7 runs (2 atoms, 6,760 k-points, 1 step): 10 to 17 s each on 4 vCPUs, summing to 92 s."]}}